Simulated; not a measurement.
{"formula": "Sc4GaBiO", "space_group": "Cmcm", "property": "orbital make-up of the electronic states", "method": {"name": "r²SCAN, with Löwdin's projections of the states", "program": "our DFT code", "known_error": "In our tests on 61 crystals, our DFT code and VASP agreed within 0.05 eV on a centre and 1 point on a share nine times in ten, but another choice of orbitals often changes a share by 10 to 60% of itself, and typically moves a centre by 0.1 eV, or by 0.3 for an early metal's d and 0.7 for a metal's p."}, "notes": ["Our DFT code projects the states on free atoms' orbitals, made orthogonal by Löwdin's method, and our own script averages over energy, so counts and shares are approximate.", "A shell's centre is the mean energy of the middle 80% of its filled states, over all its element's atoms, and its marks are the means around their 10% and 90% points. Its count includes its share of the bonds, so a formally empty shell has one too.", "What a shell has below the lowest energy that is counted, as in the 2s bands of N, O and F, is left out, so its count can be short.", "Energies are from the Fermi level, and states are counted down to −12 eV, or −17 for Ga 4s and Bi 6s. A shell may have gaps between its marks, so its centre is a mean and needn't be a level. Weight in a distant band can pull a mark far out, and the centre too.", "Densities of states are of both spins, and are converged to about 5%, except beside narrow peaks and in dips. Those at the Fermi level are averaged over about 0.1 eV, so beside a steep edge they take in its tail.", "The rest of the states lies in shells that aren't named, such as most elements' outer s, or in no orbital, as between the atoms. Most metals' empty p shells aren't projected on, so their neighbours' counts and shares take in part of that weight.", "The d shell of Sc is wide enough to take in part of the neighbours' states, so its weight in the filled states and at the Fermi level can be too high.", "These states are calculated without spin–orbit coupling, which would split Bi 6p.", "The remaining notes are on the crystal's structure and ground state.", "r²SCAN can give a metal moments that are too large, or that the real one lacks, and can choose the wrong order."], "values": {"filled_shells": {"Sc 3d": {"electrons_per_atom": 1.8, "centre_eV": -2.17, "lower_mark_eV": -6.5, "upper_mark_eV": -0.3}, "Ga 4s": {"electrons_per_atom": 1.3, "centre_eV": -6.5, "lower_mark_eV": -7.3, "upper_mark_eV": -4.5}, "Ga 4p": {"electrons_per_atom": 2.9, "centre_eV": -1.77, "lower_mark_eV": -3.9, "upper_mark_eV": -0.9}, "Bi 6s": {"electrons_per_atom": 1.6, "centre_eV": -12.05, "lower_mark_eV": -12.3, "upper_mark_eV": -10.6}, "Bi 6p": {"electrons_per_atom": 3.9, "centre_eV": -3.58, "lower_mark_eV": -4.7, "upper_mark_eV": -2.3}, "O 2p": {"electrons_per_atom": 4.9, "centre_eV": -6.8, "lower_mark_eV": -7.6, "upper_mark_eV": -5.9}}, "states_at_the_fermi_level_per_eV_per_atom": 0.57, "mean_states_per_eV_per_atom_in_ranges_from_the_fermi_level": {"−1.5 to 0 eV": 0.45, "−0.3 to 0 eV": 0.39, "0 to 0.3 eV": 0.82, "0 to 1.5 eV": 0.98}, "shares_at_the_fermi_level_percent": {"Sc 3d": 84, "Ga 4p": 7, "Bi 6p": 2, "O 2p": 1, "the rest": 5}, "states_at_the_fermi_level_per_eV_per_atom_of_its_element": {"Sc 3d": 0.84, "Ga 4s": 0.006, "Ga 4p": 0.27, "Bi 6s": 0.005, "Bi 6p": 0.096, "O 2p": 0.045}}, "structure": {"cell": {"a": 5.987, "b": 15.454, "c": 6.001}, "sites": [["Sc", "4c", 0, 0.0679, 0.25], ["Sc", "4c", 0, 0.4108, 0.25], ["Sc", "8d", 0.25, 0.25, 0], ["Ga", "4c", 0, 0.8839, 0.25], ["Bi", "4c", 0, 0.6046, 0.25], ["O", "4c", 0, 0.259, 0.25]], "relaxed_in": "r²SCAN", "starting_structure": "a calculated one from the Alexandria database"}, "ground_state": {"method": "r²SCAN", "program": "our DFT code", "energy_above_hull_meV_per_atom": 88, "magnetic_order": "ferromagnetic"}, "notes_on_the_results": {"notes": ["Within 1.5 eV of the Fermi level the density of states, per eV and atom and averaged over about 0.1 eV, is highest (1.27) at the upper end of that range. Within 1.5 eV of the Fermi level it is lowest (0.21) at −0.80 eV."]}, "run_times": {"this_property": ["Our DFT code, r²SCAN single point with density of states (14 atoms, 294 k-points, 1,584-point k-mesh for the density of states, spin-polarised): 2.6 min on 16 vCPUs (Intel Xeon)."]}}